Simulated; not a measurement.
{"material": "Fm-3m YSb(100) on Pnma NiSi(111)", "family": "joints between two conductors", "design": {"substrate": "NiSi", "film": "YSb", "fit": 1}, "method": "One abrupt interface between two stoichiometric slabs in vacuum, at 0 K, with the film strained to the substrate. Indices are on the axes of each space group's standard setting. Each crystal was relaxed beforehand in r²SCAN+rVV10 in VASP. The learned potential PET-MAD ranked its faces and endings, and with D3 chose the arrangement, and but for magnetic metals and some other magnets set the film's thinning and inner displacements and each slab's far face, which DFT holds as they are. r²SCAN+rVV10 in our DFT code (PAW, 480 eV, dipole correction) relaxed up to 6 Å on each side of the interface, and the same atoms of each slab alone, for up to three pairs of endings. The values are those of the pair with the highest work of separation less the cost of its two cuts, which is the potential's less what the bare slabs gain in DFT.", "check_against_measurements": {"summary": "The works were compared with published values for 30 pairs. The 6 pairs of solid elements, whose values rest on estimated surface energies, were 0.27 J/m² off (root mean square), but the 24 of a metal on a carbide, nitride or boride, mostly measured as liquid drops and then raised by 28% (the median by which the solid metals' calculated surface energies exceed their liquids' measured surface tensions), were 1.3 J/m² too high on average, and their differences hardly beat predicting none (1.15 against 1.26 J/m²). The work functions of 41 faces, nearly all of elements, were 0.31 eV off, and 0.11 eV too low on average. Works between other compounds, and the distance, are unchecked. About a fifth of the library was added after this comparison: most of its magnets, ordered alloys and semimetals, every crystal of over 24 atoms, and those with Pr, Nd or a noble gas.", "properties": {"work of separation": {"bar": "missed, with an error in a change of 1.18 J/m², against a bar of 0.45 and 1.44 for predicting no change", "least_change_taken_as_resolved": "1.45 J/m²"}, "contact potential": {"bar": "missed, with an error in a change of 0.41 eV, against a bar of 0.30 and 0.82 for predicting no change", "least_change_taken_as_resolved": "0.45 eV"}}}, "warnings": ["Nothing tests how far the two crystals would react in time, or whether this interface could be grown. Other faces, endings or oxygen contents can give very different values."], "caution": "Some of these results are doubtful; see the notes after them.", "substrate": {"formula": "NiSi", "space_group": "Pnma", "lattice_lengths_A": [5.109, 3.329, 5.567], "face": "(111)", "cells_in_the_ending": 1, "outer_planes_before_relaxing": "Ni₂, NiSi at 1.1 Å, NiSi₂ at 1.4 Å, Si at 1.8 Å", "on_the_relaxed_bare_face": "each element's outermost atom lies at a depth of 0.0 Å for Ni and 0.7 Å for Si", "bare_work_function_eV": 4.52}, "film": {"formula": "YSb", "space_group": "Fm-3m", "lattice_lengths_A": [6.192, 6.192, 6.192], "face": "(100)", "cells_in_the_ending": 1, "outer_planes_before_relaxing": "YSb, YSb at 3.1 Å", "on_the_relaxed_bare_face": "each element's outermost atom lies at a depth of 0.0 Å for Sb and 0.2 Å for Y", "note": "The lattice lengths are the unstrained crystal's, and the bare levels the strained film's.", "bare_work_function_eV": 4.07}, "fit": "6 cells of YSb(100) on 3 of NiSi(111), with [001] along [1-10], in 113.9 Å² and 168 atoms; the film is strained by +1.6% and −2.5% in the plane and +0.3% along its normal", "values": {"work_of_separation_J_per_m2": 1.95, "shortest_distance_across_A": 2.49, "contact_potential_eV": -0.44}, "standard_errors": {}, "definitions": {"work_of_separation_J_per_m2": "The energy to part the interface into two relaxed slabs, with the film still strained.", "shortest_distance_across_A": "The shortest distance between an atom of the substrate and one of the film.", "contact_potential_eV": "The film's work function less the substrate's, on the bare faces that join."}, "search": ["the learned potential PET-MAD, with D3's dispersion, relaxed 30 placings of 3 pairs of endings, and has a work of separation of 2.13 J/m² for this one", "NiSi ends, before relaxing and in one cell of its face, in Ni₂, NiSi at 1.1 Å, NiSi₂ at 1.4 Å, Si at 1.8 Å", "YSb ends, before relaxing and in one cell of its face, in YSb, YSb at 3.1 Å"], "other_endings": ["in the same DFT with NiSi ending in Ni, NiSi at 0.8 Å, NiSi₂ at 1.2 Å, Si at 1.5 Å (the cut goes through a plane of Ni₂, and leaves it partly filled, with Ni), which ranks 0.24 J/m² behind: contact potential −0.70 eV and work of separation 1.60 J/m², with a bare work function of 4.78 eV for NiSi and Sb–Ni nearest across (its joined cell's furthest atom, of Ni, moved 0.67 Å)", "in the same DFT with NiSi ending in NiSi, NiSi₂ at 0.4 Å, Si at 0.8 Å, Ni₂ at 1.6 Å, which ranks 0.50 J/m² behind: contact potential −0.76 eV and work of separation 1.44 J/m², with a bare work function of 4.83 eV for NiSi and Sb–Ni nearest across (its joined cell's furthest atom, of Ni, moved 0.32 Å)"], "bonding": "shortest distance across 2.49 Å (Sb–Ni, the film's atom first); contacts within 1.17 times their covalent radii and 0.7 Å of both atoms' shortest: Sb–Ni 10.5 per nm² at 2.49–3.03 Å, Y–Ni 11.4 per nm² at 2.65–3.50 Å, Sb–Si 1.8 per nm² at 2.79–2.91 Å, Y–Si 7.9 per nm² at 2.85–3.36 Å", "structure": {"cell_A": [[6.098, 0.0, 0.0], [0.647, 18.679, 0.0], [0.0, 0.0, 35.84]], "symbols": "Si Ni Si Si Ni Si Ni Ni Si Ni Si Si Ni Si Ni Ni Si Ni Si Si Ni Si Ni Ni Si Ni Si Si Ni Si Ni Ni Si Ni Si Si Ni Si Ni Ni Si Ni Si Si Ni Si Ni Ni Si Ni Si Si Ni Si Ni Ni Si Ni Si Si Ni Si Ni Ni Si Ni Si Si Ni Si Ni Ni Si Ni Si Si Ni Si Ni Ni Si Ni Si Si Ni Si Ni Ni Si Ni Si Si Ni Si Ni Ni Si Ni Si Si Ni Si Ni Ni Si Ni Si Si Ni Si Ni Ni Si Ni Si Si Ni Si Ni Ni Y Sb Y Sb Y Sb Y Sb Y Sb Y Sb Y Sb Y Sb Y Sb Y Sb Y Sb Y Sb Y Sb Y Sb Y Sb Y Sb Y Sb Y Sb Y Sb Y Sb Y Sb Y Sb Y Sb Y Sb", "substrate_atoms": 120, "positions_from_the_learned_potential_A": [[3.08, 2.71, 6.68], [4.71, 1.14, 6.87], [1.3, 5.72, 6.84], [0.78, 0.24, 6.86], [3.52, 4.87, 7.12], [5.37, 3.43, 7.25], [1.43, 3.71, 7.98], [2.39, 1.23, 8.3], [4.65, 1.58, 9.05], [0.24, 0.02, 9.22], [3.12, 4.47, 9.36], [0.68, 5.46, 9.4], [5.38, 3.72, 9.61], [0.98, 2.19, 9.76], [3.22, 2.49, 10.53], [4.19, 0.01, 10.77], [0.33, 0.31, 11.5], [0.23, 5.01, 11.71], [4.92, 3.25, 11.85], [2.48, 4.25, 11.91], [1.07, 2.49, 12.05], [2.78, 0.96, 12.26], [5.02, 1.25, 12.99], [4.16, 5.0, 13.25], [0.32, 5.33, 13.95], [2.03, 3.78, 14.17], [0.64, 1.98, 14.34], [4.27, 3.01, 14.37], [2.88, 1.25, 14.51], [2.73, 5.95, 14.77], [0.77, 0.02, 15.53], [6.0, 3.78, 15.62], [2.18, 4.05, 16.45], [3.98, 2.6, 16.64], [2.51, 0.86, 16.77], [0.11, 1.87, 16.91], [2.82, 6.25, 17.08], [4.63, 4.78, 17.09], [0.66, 4.94, 17.79], [1.93, 2.52, 18.14], [1.26, 8.93, 6.68], [2.9, 7.37, 6.87], [5.58, 11.94, 6.84], [5.06, 6.46, 6.86], [1.71, 11.09, 7.12], [3.55, 9.66, 7.25], [5.71, 9.94, 7.98], [0.57, 7.45, 8.3], [2.83, 7.8, 9.05], [4.52, 6.25, 9.22], [1.31, 10.7, 9.36], [4.96, 11.68, 9.4], [3.56, 9.94, 9.61], [5.26, 8.42, 9.76], [1.4, 8.72, 10.53], [2.37, 6.23, 10.77], [4.62, 6.54, 11.5], [4.51, 11.24, 11.71], [3.1, 9.47, 11.85], [0.66, 10.48, 11.91], [5.35, 8.71, 12.05], [0.96, 7.18, 12.26], [3.19, 7.49, 12.99], [2.37, 11.21, 13.22], [4.59, 11.51, 13.99], [6.3, 9.99, 14.17], [4.86, 8.29, 14.32], [2.42, 9.23, 14.42], [1.02, 7.47, 14.54], [0.93, 12.14, 14.62], [4.96, 6.28, 15.4], [4.06, 10.02, 15.79], [6.33, 10.33, 16.46], [1.94, 8.8, 16.68], [0.54, 7.0, 16.87], [4.17, 8.0, 16.77], [0.8, 12.54, 16.8], [2.53, 11.03, 17.31], [4.78, 11.42, 17.76], [5.74, 8.81, 18.07], [5.54, 15.16, 6.68], [1.08, 13.6, 6.87], [3.77, 18.17, 6.84], [3.24, 12.69, 6.86], [5.99, 17.32, 7.12], [1.74, 15.88, 7.25], [3.89, 16.16, 7.98], [4.85, 13.68, 8.3], [1.01, 14.03, 9.05], [2.7, 12.48, 9.22], [5.59, 16.92, 9.36], [3.14, 17.91, 9.4], [1.74, 16.17, 9.61], [3.45, 14.64, 9.76], [5.68, 14.94, 10.53], [0.55, 12.46, 10.77], [2.8, 12.76, 11.5], [2.69, 17.46, 11.71], [1.28, 15.7, 11.85], [4.94, 16.7, 11.91], [3.53, 14.94, 12.05], [5.24, 13.41, 12.26], [1.39, 13.72, 12.96], [6.64, 17.46, 13.28], [2.8, 17.75, 14.0], [4.53, 16.25, 14.29], [3.11, 14.47, 14.33], [0.66, 15.46, 14.4], [5.35, 13.68, 14.55], [5.27, 18.44, 14.84], [3.15, 12.45, 15.46], [2.33, 16.24, 15.77], [4.58, 16.62, 16.59], [6.22, 15.08, 16.64], [4.72, 13.45, 16.85], [2.24, 14.17, 16.7], [4.74, 0.11, 17.2], [0.9, 17.18, 17.34], [3.09, 17.63, 17.9], [3.66, 15.08, 18.07], [3.91, 0.83, 28.91], [0.87, 0.83, 29.16], [0.87, 0.83, 26.0], [3.92, 0.84, 25.92], [3.92, 0.84, 22.8], [0.87, 0.84, 22.87], [0.65, 0.69, 19.77], [3.72, 0.93, 19.55], [4.13, 7.06, 28.91], [1.08, 7.06, 29.16], [1.08, 7.06, 26.0], [4.13, 7.06, 25.92], [4.1, 7.05, 22.81], [1.05, 7.08, 22.91], [1.1, 7.0, 19.84], [4.12, 7.16, 19.58], [0.97, 3.95, 28.91], [4.02, 3.95, 29.16], [4.02, 3.95, 26.0], [0.98, 3.95, 25.92], [0.97, 3.97, 22.94], [4.01, 3.95, 22.88], [3.93, 4.09, 19.78], [0.86, 3.86, 20.01], [4.35, 13.29, 28.91], [1.3, 13.29, 29.16], [1.3, 13.29, 26.0], [4.35, 13.29, 25.92], [4.37, 13.3, 22.86], [1.32, 13.31, 22.8], [1.24, 13.19, 19.55], [4.31, 13.25, 19.73], [1.19, 10.17, 28.91], [4.24, 10.17, 29.16], [4.24, 10.17, 26.0], [1.19, 10.18, 25.92], [1.11, 10.19, 22.88], [4.17, 10.18, 23.0], [3.98, 10.16, 20.03], [0.98, 10.11, 19.83], [1.4, 16.4, 28.91], [4.45, 16.4, 29.16], [4.46, 16.4, 26.0], [1.41, 16.4, 25.92], [1.49, 16.42, 22.87], [4.55, 16.41, 22.87], [5.02, 16.59, 19.82], [1.92, 16.27, 19.78]], "relaxed_positions_A": [[3.08, 2.71, 6.68], [4.71, 1.14, 6.87], [1.3, 5.72, 6.84], [0.78, 0.24, 6.86], [3.52, 4.87, 7.12], [5.37, 3.43, 7.25], [1.43, 3.71, 7.98], [2.39, 1.23, 8.3], [4.65, 1.58, 9.05], [0.24, 0.02, 9.22], [3.12, 4.47, 9.36], [0.68, 5.46, 9.4], [5.38, 3.72, 9.61], [0.98, 2.19, 9.76], [3.22, 2.49, 10.53], [4.19, 0.01, 10.77], [0.33, 0.31, 11.5], [0.23, 5.01, 11.71], [4.92, 3.25, 11.85], [2.48, 4.25, 11.91], [1.07, 2.49, 12.05], [2.78, 0.96, 12.26], [5.03, 1.25, 13.0], [4.17, 5.02, 13.25], [0.34, 5.32, 13.97], [2.05, 3.78, 14.18], [0.65, 1.99, 14.35], [4.29, 3.02, 14.38], [2.9, 1.25, 14.53], [2.75, 5.95, 14.78], [0.78, 0.02, 15.55], [6.02, 3.77, 15.65], [2.2, 4.08, 16.49], [3.98, 2.6, 16.65], [2.5, 0.87, 16.8], [0.1, 1.86, 16.94], [2.82, 6.28, 17.04], [4.6, 4.76, 17.13], [0.64, 4.98, 17.78], [1.91, 2.54, 18.15], [1.26, 8.93, 6.68], [2.9, 7.37, 6.87], [5.58, 11.94, 6.84], [5.06, 6.46, 6.86], [1.71, 11.09, 7.12], [3.55, 9.66, 7.25], [5.71, 9.94, 7.98], [0.57, 7.45, 8.3], [2.83, 7.8, 9.05], [4.52, 6.25, 9.22], [1.31, 10.7, 9.36], [4.96, 11.68, 9.4], [3.56, 9.94, 9.61], [5.26, 8.42, 9.76], [1.4, 8.72, 10.53], [2.37, 6.23, 10.77], [4.62, 6.54, 11.5], [4.51, 11.24, 11.71], [3.1, 9.47, 11.85], [0.66, 10.48, 11.91], [5.35, 8.71, 12.05], [0.96, 7.18, 12.26], [3.2, 7.49, 13.0], [2.38, 11.21, 13.22], [4.59, 11.51, 14.0], [6.31, 9.98, 14.17], [4.89, 8.28, 14.34], [2.43, 9.24, 14.44], [1.04, 7.47, 14.55], [0.94, 12.14, 14.63], [5.0, 6.28, 15.45], [4.1, 10.02, 15.8], [6.35, 10.36, 16.48], [1.97, 8.83, 16.69], [0.58, 7.05, 16.9], [4.17, 8.01, 16.82], [0.83, 12.55, 16.79], [2.56, 11.06, 17.31], [4.8, 11.42, 17.78], [5.75, 8.85, 18.1], [5.54, 15.16, 6.68], [1.08, 13.6, 6.87], [3.77, 18.17, 6.84], [3.24, 12.69, 6.86], [5.99, 17.32, 7.12], [1.74, 15.88, 7.25], [3.89, 16.16, 7.98], [4.85, 13.68, 8.3], [1.01, 14.03, 9.05], [2.7, 12.48, 9.22], [5.59, 16.92, 9.36], [3.14, 17.91, 9.4], [1.74, 16.17, 9.61], [3.45, 14.64, 9.76], [5.68, 14.94, 10.53], [0.55, 12.46, 10.77], [2.8, 12.76, 11.5], [2.69, 17.46, 11.71], [1.28, 15.7, 11.85], [4.94, 16.7, 11.91], [3.53, 14.94, 12.05], [5.24, 13.41, 12.26], [1.39, 13.72, 12.96], [6.64, 17.45, 13.28], [2.81, 17.76, 14.0], [4.53, 16.24, 14.29], [3.11, 14.47, 14.34], [0.66, 15.46, 14.4], [5.35, 13.69, 14.55], [5.28, 18.43, 14.85], [3.17, 12.45, 15.46], [2.34, 16.24, 15.75], [4.59, 16.62, 16.61], [6.24, 15.09, 16.63], [4.75, 13.44, 16.86], [2.27, 14.17, 16.75], [4.73, 0.11, 17.19], [0.9, 17.18, 17.35], [3.08, 17.62, 17.9], [3.73, 15.07, 18.09], [3.92, 0.84, 28.96], [0.87, 0.84, 29.22], [0.87, 0.84, 26.05], [3.92, 0.84, 25.97], [3.93, 0.84, 22.87], [0.88, 0.84, 22.88], [0.65, 0.7, 19.77], [3.71, 0.94, 19.52], [4.14, 7.07, 28.96], [1.09, 7.07, 29.22], [1.09, 7.07, 26.05], [4.14, 7.07, 25.97], [4.13, 7.06, 22.89], [1.08, 7.07, 22.94], [1.13, 7.03, 19.86], [4.15, 7.16, 19.62], [0.98, 3.95, 28.96], [4.03, 3.95, 29.22], [4.03, 3.95, 26.05], [0.98, 3.96, 25.97], [0.98, 3.96, 22.97], [4.03, 3.95, 22.92], [3.95, 4.08, 19.82], [0.9, 3.89, 20.01], [4.35, 13.29, 28.96], [1.31, 13.29, 29.22], [1.31, 13.29, 26.05], [4.36, 13.3, 25.97], [4.36, 13.29, 22.9], [1.31, 13.31, 22.85], [1.27, 13.18, 19.58], [4.35, 13.22, 19.74], [1.2, 10.18, 28.96], [4.25, 10.18, 29.22], [4.25, 10.18, 26.05], [1.2, 10.18, 25.97], [1.11, 10.2, 22.94], [4.16, 10.19, 23.02], [3.94, 10.16, 20.04], [0.93, 10.12, 19.9], [1.41, 16.41, 28.96], [4.46, 16.41, 29.22], [4.46, 16.41, 26.05], [1.41, 16.41, 25.97], [1.5, 16.41, 22.9], [4.55, 16.41, 22.9], [5.01, 16.59, 19.85], [1.91, 16.27, 19.78]], "largest_force_eV_per_A": 0.019}, "notes_on_the_results": {"warnings": ["YSb has few states at its Fermi level, which its faces, strain or doping can therefore move, and it's calculated without spin–orbit coupling."]}, "run_times": ["structure search with the learned potential PET-MAD and D3 (168 atoms): 192 s on 16 vCPUs (Intel Xeon).", "r²SCAN+rVV10 relaxation of a slab in our DFT code, 7 runs (48 to 168 atoms): 30 to 1,079 s each on 16 vCPUs (AMD EPYC, Intel Xeon).", "r²SCAN+rVV10 single point of a slab in our DFT code, 6 runs (120 to 168 atoms): 217 to 624 s each on 60 vCPUs (AMD EPYC, Intel Xeon).", "r²SCAN+rVV10 single point of a slab in our DFT code (48 atoms): 51 s on 16 vCPUs (AMD EPYC)."]}